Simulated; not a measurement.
{"formula": "LaAu", "space_group": "Pnma", "property": "relaxed structure and formation energy", "method": {"name": "r²SCAN", "program": "our DFT code", "known_error": "On alloys and other crystals with few anions or none in our tests, it missed measured formation enthalpies by 0.05 eV per atom and volumes by 1.5% on average."}, "notes": ["A learned potential took the relaxation's first steps, and DFT finished it. No distortion of lower symmetry was looked for, except any that an order of spins or orbitals brings, so the crystal may be unstable against one.", "The values with spin–orbit coupling rest on a further run, with no atom moved. All the others leave it out. In our tests on six compounds, our DFT code and VASP differed by 0.01 eV per atom on average in the coupling's effect on the formation energy.", "The hull is built from a list of measured and predicted phases of these elements, in the same method. Most of those were relaxed by a learned potential and then loosely by DFT, which in a few left the potential's cell as it was.", "In our tests the cohesive energies of 22 transition metals missed by 0.4 eV per atom on average, and a compound carries its elements' errors in proportion.", "The states at the Fermi level are averaged over about 0.1 eV.", "The formation energy is relative to double hcp La and fcc Au."], "values": {"formation_energy_eV_per_atom": -0.895, "energy_above_hull_meV_per_atom": 0, "cohesive_energy_eV_per_atom": 4.57, "band_gap_eV": 0.0, "states_at_fermi_level_per_eV_per_atom": 0.72, "unenhanced_sommerfeld_coefficient_mJ_per_K2_per_mol_of_atoms": 1.7, "density_g_per_cm3": 10.1, "volume_Å3_per_atom": 27.61, "magnetic_order": "none", "formation_energy_with_spin_orbit_eV_per_atom": -0.923, "band_gap_with_spin_orbit_eV": 0.0, "states_at_fermi_level_with_spin_orbit_per_eV_per_atom": 0.66, "dimensions_of_bonding": 3, "is_polar": false, "nearest_neighbours_Å": {"Au–Au": 3.08, "La–Au": 3.14}, "neighbours": {"La": "7 Au at 3.14 to 3.23 Å and 8 La (4 at 3.96, 2 at 4.02 and 2 at 4.14 Å)", "Au": "2 Au at 3.08 Å and 7 La at 3.14 to 3.23 Å"}, "lowest_mixture_of_other_formulas": [{"formula": "La3Au4", "space_group": "R-3", "share_of_atoms": 0.7, "formation_energy_eV_per_atom": -0.904, "structure_is_by_analogy": true}, {"formula": "La2Au", "space_group": "Pnma", "share_of_atoms": 0.3, "formation_energy_eV_per_atom": -0.632, "structure_is_from": "the Materials Project"}], "energy_above_that_mixture_meV_per_atom": -73}, "structure": {"cell": {"a": 7.648, "b": 4.872, "c": 5.929}, "sites": [["La", "4c", 0.1872, 0.25, 0.1456], ["Au", "4c", 0.0407, 0.25, 0.6506]], "relaxed_in": "r²SCAN", "before_relaxation": {"source": "a calculated one from the Materials Project", "space_group": "Pnma", "cell": {"a": 7.651, "b": 4.894, "c": 5.885}, "sites": [["La", "4c", 0.1878, 0.25, 0.147], ["Au", "4c", 0.0399, 0.25, 0.6513]]}}, "notes_on_the_results": {"notes": ["Another structure of this formula, one from the Materials Project in space group Cmcm, lies 5 meV per atom below the crystal, which counts as a tie, and has nearly the same volume.", "The relaxed crystal is itself among the listed phases, one from the Materials Project, and the Materials Project or the COD lists a sample in its space group.", "No lower state came from starting with parallel or opposed spins.", "With spin–orbit coupling it has no gap, as the last band that the electrons could fill and the next overlap by at least 0.17 eV. Without it there is none, as they overlap by at least 0.33 eV. The two overlaps come from different k-points, so a change in them needn't all be the coupling's. With so many states at the Fermi level, that doesn't mean that it is near a gap."]}, "run_times": {"relaxation_and_ground_state": ["Our DFT code, r²SCAN single point, 10 runs (8 atoms): from 10 s (144 k-points, light settings) to 98 s (144 k-points, spin-polarised, light settings) on 4 vCPUs (AMD EPYC), summing to 8.0 min.", "Our DFT code, r²SCAN single point, 2 runs (16 atoms, 105 k-points, spin-polarised, light settings): 42 to 46 s each on 16 vCPUs (AMD EPYC).", "Our DFT code, r²SCAN relaxation (8 atoms, 180 k-points, 7 steps): 29 s on 16 vCPUs (AMD EPYC).", "Our DFT code, r²SCAN single point with band energies (8 atoms, 200 k-points, bands at 198 k-points): 13 s on 16 vCPUs (AMD EPYC).", "Our DFT code, r²SCAN single point with density of states (8 atoms, 108 k-points, 864-point k-mesh for the density of states): 7 s on 16 vCPUs (AMD EPYC).", "Our DFT code, r²SCAN+SOC single point with density of states (8 atoms, 108 k-points, 864-point k-mesh for the density of states): 2.1 min on 16 vCPUs (AMD EPYC).", "Our DFT code, r²SCAN+SOC single point with band energies (8 atoms, 108 k-points, bands at 16 k-points): 39 s on 16 vCPUs (AMD EPYC).", "Together these used 1.9 vCPU-hours."]}}